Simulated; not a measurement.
{"formula": "C6H8N6O4", "space_group": "P-1", "property": "refractive index and optical absorption", "method": {"name": "r²SCAN+rVV10 by independent particles, moved to HSE06's gap, without excitons, local fields, phonons or spin–orbit coupling", "program": "dft", "known_error": "In our tests on three crystals of molecules or rare-gas atoms the refractive index was 6 to 9% too high, partly because their relaxed cells are denser than the measured ones."}, "notes": ["Local fields, which are strong in a molecule or a molecular ion, would lower the index most along its bonds, and can halve the birefringence, though they hardly changed a carbonate's.", "The onsets rest on HSE06's gap, which is too narrow in such crystals, and leave out excitons, which lower a real edge and so take back much of that error, or reverse it. In our two tests, that gap lay 0.3 and 0.4 eV above the measured edge of absorption.", "Coordinates of k are in the reciprocal axes of the conventional cell.", "The remaining notes are on the crystal's structure and ground state.", "In a crystal of molecules, the gap in r²SCAN+rVV10 was typically 35 to 45% narrower than by G₀W₀ in our tests."], "values": {"refractive_index_at_long_wavelengths": 1.78, "electronic_permittivity": 3.16, "refractive_index_at_589_nm": 1.82, "refractive_index_at_589_nm_by_polarisation": {"at 55° from c": 1.46, "at 43° from b": 1.96, "at 29° from a": 2.0}, "birefringence_at_long_wavelengths": 0.476, "birefringence_at_589_nm": 0.533, "abbe_number": 22, "onset_of_direct_absorption_at_1_per_μm_eV": 4.28, "onset_above_band_gap_eV": 0.04, "onset_of_direct_absorption_at_10_per_μm_eV": 4.31, "direct_absorption_at_589_nm_per_μm": 0, "efficiency_of_an_ideal_solar_cell_0.5_μm_thick_by_direct_absorption_percent": 0.0}, "structure": {"cell": {"a": 6.297, "b": 6.579, "c": 10.758, "alpha": 87.3, "beta": 91.26, "gamma": 71.95}, "sites": [["C", "2i", 0.0045, 0.1585, 0.309], ["C", "2i", 0.0712, 0.281, 0.8611], ["C", "2i", 0.1028, 0.993, 0.7097], ["C", "2i", 0.155, 0.9688, 0.1518], ["C", "2i", 0.1959, 0.7107, 0.5282], ["C", "2i", 0.2742, 0.0076, 0.6302], ["H", "2i", 0.0491, 0.6465, 0.0701], ["H", "2i", 0.0733, 0.3973, 0.7863], ["H", "2i", 0.1579, 0.4773, 0.422], ["H", "2i", 0.2391, 0.2161, 0.903], ["H", "2i", 0.2642, 0.9093, 0.0758], ["H", "2i", 0.2722, 0.2211, 0.2104], ["H", "2i", 0.3639, 0.5877, 0.3728], ["H", "2i", 0.4305, 0.8583, 0.4766], ["O", "2i", 0.3003, 0.5965, 0.9089], ["O", "2i", 0.384, 0.1344, 0.633], ["O", "2i", 0.4261, 0.398, 0.21], ["O", "2i", 0.4717, 0.8332, 0.9312], ["N", "2i", 0.0049, 0.1082, 0.8089], ["N", "2i", 0.0345, 0.6982, 0.6035], ["N", "2i", 0.1637, 0.1304, 0.2216], ["N", "2i", 0.2503, 0.5784, 0.4359], ["N", "2i", 0.3087, 0.8565, 0.5403], ["N", "2i", 0.4465, 0.6761, 0.8784]], "relaxed_in": "r²SCAN+rVV10", "starting_structure": "a measured one from the Crystallography Open Database"}, "ground_state": {"method": "r²SCAN+rVV10", "program": "dft", "energy_above_hull_meV_per_atom": 275, "magnetic_order": "none"}, "notes_on_the_results": {"notes": ["Every transition is moved up by 0.82 eV, which makes the least direct gap 4.28 eV, as in HSE06. The band gap in HSE06 is 4.24 eV, and without phonons nothing is absorbed between the two.", "The transition across r²SCAN+rVV10's least direct gap, at a point near k = (0.43, 0.39, −0.11), is weak: its Kane energy 2|p|²/m is 0.64 eV, as a mean over polarisations. The first transition at that point whose mean Kane energy is 1 eV or more lies 1.51 eV higher. But absorption is strong just above that gap, so the transition across the least direct gap doesn't describe the edge.", "Some polarisation reaches 1 per μm at 4.28 eV, and at 4.36 eV all of them do, a spread of 0.08 eV. The first polarisation lies at 35° from a and the last at 33° from c, 88° apart.", "Up to 11 eV, the mean ε₂, smoothed by 0.1 eV, has peaks of 2.7 at 4.6 eV, 3.3 at 5.6 eV, 4.9 at 6.5 eV and 1.0 at 8.7 eV."]}, "run_times": {"this_property": ["HSE06 single point with band energies (48 atoms, 12 k-points, bands at 9 k-points): 24 s on 16 vCPUs (Intel Xeon).", "r²SCAN+rVV10 single point with independent-particle optics (48 atoms, 48 k-points, 24-point k-mesh for the optics, 195 bands, k·p interpolation between the k-points): 44 s on 16 vCPUs (Intel Xeon).", "r²SCAN+rVV10 single point with independent-particle optics (48 atoms, 48 k-points, 1 k-point for the optics, 66 empty bands): 41 s on 16 vCPUs (Intel Xeon).", "Together these used 29 vCPU-minutes."]}}